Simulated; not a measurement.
{"formula": "Cs2S2O3·H2O", "space_group": "C2/m", "property": "elastic stiffness", "method": {"name": "r²SCAN, from the stresses under strains of about 1% with the atoms relaxed, at 0 K", "program": "dft", "known_error": "In our tests of r²SCAN on semiconductors and insulators without moments, the bulk modulus was typically 6% from the measured one (167 crystals), and the shear modulus 4%, mostly too high (57)."}, "notes": ["The constants are the independent ones, in Voigt's notation, with x along a and y in the plane of a and b.", "The first three moduli are a polycrystal's, as Hill's means of Reuss's and Voigt's bounds, and they give the sound speeds and the Debye temperature. The hydrostatic bulk modulus is a single crystal's, in the limit of zero pressure. The minimum conductivity is Cahill's estimate of what vibrations alone would carry in the same solid fully disordered, at high temperature, and isn't the crystal's.", "An elastically stable crystal can still have unstable vibrations.", "The remaining notes are on the crystal's structure and ground state.", "The gap in r²SCAN is typically 20 to 30% too narrow, by our tests."], "values": {"bulk_modulus_GPa": 20.0, "shear_modulus_GPa": 8.8, "young_modulus_GPa": 22.9, "poisson_ratio": 0.31, "elastically_stable": true, "elastic_constants_GPa": {"C11": 37.3, "C12": 18.0, "C13": 7.9, "C22": 44.5, "C23": 10.7, "C33": 33.9, "C44": 8.4, "C55": 6.6, "C66": 7.6, "C15": -4.0, "C25": 3.2, "C35": -3.8, "C46": 1.5}, "density_g_per_cm3": 3.57, "hydrostatic_bulk_modulus_GPa": 19.0, "bulk_modulus_bounds_GPa": [19.0, 21.0], "shear_modulus_bounds_GPa": [7.7, 9.8], "universal_anisotropy_index": 1.4, "bulk_over_shear_modulus": 2.28, "young_moduli_along_x_y_z_GPa": [25.6, 28.7, 28.0], "linear_compressibilities_along_x_y_z_per_TPa": [21.1, 6.05, 25.4], "longitudinal_sound_speed_km_per_s": 2.98, "transverse_sound_speed_km_per_s": 1.57, "mean_sound_speed_km_per_s": 1.75, "debye_temperature_K": 197, "minimum_lattice_thermal_conductivity_W_per_m_K": 0.49}, "structure": {"cell": {"a": 11.281, "b": 5.82, "c": 11.259, "beta": 95.15}, "sites": [["Cs", "4i", 0.1521, 0, 0.4215], ["Cs", "4i", 0.2289, 0, 0.8509], ["H", "8j", 0.0493, 0.1341, 0.1154], ["S", "4i", 0.4544, 0, 0.1296], ["S", "4i", 0.4665, 0, 0.3119], ["O", "4i", 0.1017, 0, 0.1206], ["O", "4i", 0.4055, 0, 0.6467], ["O", "8j", 0.0926, 0.2906, 0.6488]], "relaxed_in": "r²SCAN", "starting_structure": "a calculated one from the Materials Project"}, "ground_state": {"method": "r²SCAN", "program": "dft", "energy_above_hull_meV_per_atom": 28, "magnetic_order": "none"}, "run_times": {"this_property": ["r²SCAN relaxation in a fixed cell for the elastic constants, 9 runs (20 atoms, 48 k-points): from 15 s (4 steps) to 33 s (6 steps) on 16 vCPUs (AMD EPYC), summing to 3.4 min."]}}